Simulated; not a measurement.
{"formula": "Sr3Al2As4", "space_group": "C2/c", "property": "a calculation that gave no result", "of": {"calculation": "a search for hops in a learned potential", "settings": {"ion": "As", "by": "interstitial"}}, "method": {"name": "a search for hops in a learned potential, for the crystal as relaxed in r²SCAN+rVV10", "program": "UPET 0.3.1, and the DFT code"}, "notes": ["The remaining notes are on the crystal's structure and ground state.", "The gap in r²SCAN+rVV10 is typically 20 to 30% too narrow, by our tests."], "structure": {"cell": {"a": 13.5, "b": 10.442, "c": 6.806, "beta": 90.48}, "sites": [["Sr", "4e", 0, 0.0982, 0.25], ["Sr", "8f", 0.1221, 0.3704, 0.5381], ["Al", "8f", 0.205, 0.1234, 0.9189], ["As", "8f", 0.116, 0.3245, 0.0245], ["As", "8f", 0.159, 0.0822, 0.5741]], "relaxed_in": "r²SCAN+rVV10", "starting_structure": "a calculated one from the Materials Project"}, "ground_state": {"method": "r²SCAN+rVV10", "program": "dft", "energy_above_hull_meV_per_atom": 0, "magnetic_order": "none"}, "notes_on_the_results": {"notes": ["No barrier is given for interstitial As, since the search in the learned potential failed to reach the saddle of a hop that may decide the barrier, and a second search, in PET-OMat, gave no sound path either. So DFT had no sound path to calculate. The search ran in the learned potential PET-MAD, in a supercell of 72 atoms that repeats every 12.5 Å, with the crystal's lattice held. The interstitial and its saddles were then relaxed again in a cell of 288 atoms (19.1 Å), whose energies are given. The potential has no notion of charge. The interstitial can rest in several forms. Form A is at (0.00, 0.38, 0.25), with 2 As at 2.63 to 2.70 Å and 5 Sr at 2.89 to 3.28 Å. Form B, which is 0.27 eV higher, is a pair of As atoms 2.38 Å apart that share one As1 site. Form C, which is 0.53 eV higher, is at (0.02, 0.42, 0.05), with 1 As at 2.36 Å and 3 Sr at 2.87 to 3.31 Å. Form D, which is 0.65 eV higher, is a pair of As atoms 2.35 Å apart that share one As1 site. Energies are counted from the interstitial's lowest form. The interstitial's lowest hops are one from form A to form B, in which 2 atoms move together, by 1.54 and 1.33 Å, with its saddle at 0.42 eV; one from form B to form C, in which 2 atoms move together, by 1.51 and 1.33 Å, at 0.53 eV; one from form B to form D, in which the interstitial only turns in place, 2 atoms moving by 1.19 and 1.10 Å, at 0.65 eV; one from form C to form D, in which 2 atoms move together, by 1.30 and 0.93 Å, at 0.69 eV; one from form B to form D, in which 3 atoms move, but not in step, by 3.38, 1.33 and 0.93 Å, at 0.74 eV. Of 40 candidate hops, 19 were followed to a saddle. The search dropped 3 of the 40 beforehand, for lying over about 5 eV halfway or for sliding to another resting place. As the potential relaxes them, without DFT, the hops that it followed to a saddle cross the crystal along c at 0.74 eV, which is at best an upper limit. That figure doesn't count as a value. Halfway along, and roughly relaxed by the potential in the smaller cell, 2 hops whose saddles weren't reached lie at 0.21 eV (though its saddle is probably over 0.48) and 0.68 eV. The search broke down there, so that is no result. The search was then repeated with PET-OMat as the potential. As the potential relaxes them, without DFT, the hops that it followed to a saddle cross the crystal along c at 0.70 eV. That figure doesn't count as a value. Every barrier, place, length and energy here, but the perfect crystal's, comes from structures that the learned potential relaxed and DFT didn't. Fixed settings of the search for hops, unless a run says otherwise: BFGS relaxes the defect's forms to 0.015 eV/Å or for 150 steps, whichever comes first. Each hop is first relaxed halfway along, in up to 5 of the roomiest ways past the atoms in between. Only hops that may bear on a barrier, and a few more, get a band, by one of those ways. Another way gets one only if its middle lies below that band's top, so a lower way can be missed. A band starts with 5 to 9 images between its ends, and has springs of 1 eV/Å² and the improved tangent. FIRE moves it to 0.3 eV/Å or for 25 steps, and then, with its top image climbing and looser limits for the others, to 0.04 eV/Å or for 80 steps. A band that passes a resting place is split there. A top image that hasn't settled is then moved on its own, by BFGS. A hop is given up if its ends relax to other places, if over 0.12 eV/Å is left on its top image, or if an atom jumps over 2.2 Å between images. In a larger cell BFGS relaxes each form and saddle to 0.01 eV/Å or for 110 steps, with a saddle kept from moving along its unstable mode, or along its band if none is found. It counts as lost there if its fastest atom's distance to one of its 4 nearest neighbours changes by over 0.3 Å. Any band still running 120 minutes into the search is stopped, and so is any relaxation at 180 minutes. Fixed settings of the denser bands in PET-MAD: up to 12 hops that still have no saddle, and may decide the easiest path or the barrier that was asked for, get such bands from two starts, and keep the lower. Those have 7 to 35 images between their ends, whatever number the run has set, and springs of 5 eV/Å². FIRE moves them whole for up to 250 steps, and only then do their top images climb, by BFGS. They are given up 220 minutes into the search, and in this potential the search's other two limits on time are 180 minutes longer than usual. Within one search, any second potential only recalculates the energies, with no atom moved, and its figures aren't given here."]}, "run_times": {"this_calculation": ["The learned potential PET-MAD, relaxations and nudged elastic bands for an interstitial's hops, then single points of the smaller cell in PET-OMat (73 atoms, at least 19 paths, minima and saddles relaxed again with 289 atoms): 1.7 h on 16 vCPUs (AMD EPYC).", "The learned potential PET-OMat, relaxations and nudged elastic bands for an interstitial's hops, then single points of the smaller cell in PET-MAD (73 atoms, at least 23 paths, minima and saddles relaxed again with 289 atoms): 2.2 h on 16 vCPUs (AMD EPYC).", "Together these used 62 vCPU-hours."]}}